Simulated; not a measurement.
{"formula": "Mg3PdCu2", "space_group": "P4/mmm", "property": "electric field gradients and quadrupole couplings", "method": {"name": "r²SCAN", "program": "dft", "known_error": "In our tests on 74 crystals, 83 quadrupole couplings of various elements lay typically 10% from the measured ones, and within 25% four times in five, though small ones can be far off."}, "caution": "Some of these results are doubtful; see the notes after them.", "structure": {"cell": {"a": 3.126, "c": 9.454}, "sites": [["Mg", "1a", 0, 0, 0], ["Mg", "2g", 0, 0, 0.3321], ["Pd", "1d", 0.5, 0.5, 0.5], ["Cu", "2h", 0.5, 0.5, 0.1654]], "relaxed_in": "r²SCAN", "starting_structure": "a calculated one from the Alexandria database"}, "values": {"sites": null}, "ground_state": {"method": "r²SCAN", "program": "dft", "energy_above_hull_meV_per_atom": 48, "magnetic_order": "none"}, "notes_on_the_results": {"notes": ["The gradients are for atoms at rest. Vzz is the tensor's principal value of largest size, in 10²¹ V/m², and η its asymmetry. C_Q is the size of eQVzz/h, for ⁶³Cu, which has spin 3/2 and Q = −220 mb (Stone, IAEA, INDC(NDS)-0833, 2021). A site's number counts its element's sites in the structure's order. None is given as a value, since a gradient at Cu didn't settle.", "The gradient at Cu didn't settle, since its Vzz of about 0.00 changes by 0.23 on a coarser mesh of k-points.", "Vzz at other sites: Mg1 −0.11, Mg2 −0.07, Pd +1.49.", "At another element's site that isn't called unsure, a coarser mesh of k-points may change the gradient by up to a quarter, or by 0.04 × 10²¹ V/m² where it is small."]}, "run_times": {"this_property": ["r²SCAN single point with electric field gradients (6 atoms, 4,056 k-points): 10 s on 16 vCPUs (AMD EPYC).", "r²SCAN single point with electric field gradients (6 atoms, 2,000 k-points): 17 s on 4 vCPUs (AMD EPYC).", "Together these used 3.8 vCPU-minutes."]}}